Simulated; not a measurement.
{"formula": "Pt(HF2)F4", "space_group": "C2/m", "property": "effective masses", "method": {"name": "r²SCAN+rVV10 without spin–orbit coupling or phonons, as the bare bands' conductivity masses, averaged over each edge's carriers at 300 K", "program": "The DFT code and BoltzTraP2 26.3.1"}, "notes": ["A carrier's mass is the harmonic mean over directions.", "The distance to the next band is the least at one k-point, among the states within 0.1 eV of the edge.", "Spin–orbit coupling on its heavy atoms can change the masses markedly.", "The moments are held in their order, which a real crystal may have lost at 300 K. Another order, even of nearly the same energy, can halve or double a heavy mass.", "Values are capped at 50 mₑ. A heavier mass is only rough, and the interpolation's noise can make it far too light.", "The remaining notes are on the crystal's structure and ground state.", "Without a U, the gap in r²SCAN+rVV10 of a compound with moments on an open d shell can be several times too narrow.", "With spin–orbit coupling a gap in r²SCAN+rVV10 is usually too narrow, so it needn't be nearer the real one than the gap without.", "The magnetic orders were compared without spin–orbit coupling, which is strong on Pt, and can change which is lowest.", "r²SCAN+rVV10 can choose the wrong magnetic order, or give one to a crystal that really has none."], "caution": "Some of these results are doubtful; see the notes after them.", "values": {"electron_mass_mₑ": "over 50", "electron_masses_by_direction_mₑ": {"along b": "over 50", "along [101]": "over 50", "at 2° from [10−1]": "over 50"}, "electron_density_of_states_mass_mₑ": 36, "effective_density_of_conduction_states_at_300_K_per_cm3": 5.4e+21, "distance_to_the_next_conduction_band_of_its_spin_eV": 1.9, "hole_mass_mₑ": 7.8, "hole_masses_by_direction_mₑ": {"along b": 5.6, "at 10° from a": 6.1, "at 10° from the normal to the ab plane": 24}, "hole_density_of_states_mass_mₑ": 6.5, "effective_density_of_valence_states_at_300_K_per_cm3": 4.1e+20, "distance_to_the_next_valence_band_of_its_spin_eV": 0.12}, "structure": {"cell": {"a": 4.976, "b": 8.273, "c": 5.249, "beta": 117.4}, "sites": [["Pt", "2a", 0, 0, 0], ["H", "2c", 0, 0, 0.5], ["F", "4i", 0.1777, 0, 0.7364], ["F", "8j", 0.229, 0.3412, 0.7686]], "relaxed_in": "r²SCAN+rVV10", "starting_structure": "a calculated one from the Alexandria database"}, "ground_state": {"method": "r²SCAN+rVV10", "program": "dft", "energy_above_hull_meV_per_atom": 4, "magnetic_order": "antiferromagnetic"}, "notes_on_the_results": {"notes": ["Electrons: 110 mₑ along b, 140 along [101] and 800 at 2° from [10−1], with a harmonic mean of 170. Their density-of-states mass, with all bands and valleys, is 36.0 mₑ. At the edge's own wavevector, the next band of its spin lies 1.99 eV higher. Among the states within 0.1 eV of the edge, that vertical distance falls to about 1.90 eV.", "The gap of these bands, 0.65 eV, is well under HSE06's, 2.09, so their edges may be other states than the real ones, or have other shapes.", "The magnetic cell is twice as large as the crystal's primitive cell. That folds the bands, so the next band can be the same one, brought from another wavevector."], "on_the_method": {"known_error": "We have no test on magnets or on bands as narrow as its electrons' and holes', whose masses depend strongly on the functional, and whose real carriers often hop as small polarons."}}, "run_times": {"this_property": ["r²SCAN+rVV10 single point with band energies, 5 runs (16 atoms, 256 k-points, spin-polarised): from 7 s (bands at 1 k-point) to 20 s (bands at 320 k-points) on 16 vCPUs (AMD EPYC), summing to 72 s.", "BoltzTraP2, band interpolation and Boltzmann transport (16 atoms, 12 bands, 256 irreducible k-points): 7 s on 4 vCPUs (AMD EPYC).", "Together these used 20 vCPU-minutes."]}}